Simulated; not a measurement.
{"formula": "Sr6YGa(BO3)6", "space_group": "R-3", "property": "quasiparticle band gap", "method": {"name": "G₀W₀ from r²SCAN, without phonons or spin–orbit coupling, but for the values that name the coupling", "program": "dft", "known_error": "In our tests on 11 crystals to which it gave over 7 eV, G₀W₀ from r²SCAN missed the measured band gap by 0.45 eV on average and by up to 0.9, and was too wide in all five oxides and too narrow in three of four fluorides."}, "notes": ["For the gap with spin–orbit coupling, each band edge is moved as the coupling moves it in r²SCAN.", "Excitons absorb light below this gap: by some tens of meV in a covalent semiconductor, by up to several tenths of an eV in an oxide, and by 1 to 4 eV where molecular ions or separate groups, such as NO₂⁻ or VO₄³⁻, hold them.", "The DFT code gives the quasiparticle levels, and our own scripts extrapolate them in plane waves and k-points and interpolate them onto a denser mesh of k-points.", "Coordinates of k are in the reciprocal axes of the conventional cell."], "caution": "Some of these results are doubtful; see the notes after them.", "structure": {"cell": {"a": 12.189, "c": 9.134}, "sites": [["Sr", "18f", 0.0422, 0.4715, 0.305], ["Y", "3a", 0, 0, 0], ["Ga", "3b", 0, 0, 0.5], ["B", "18f", 0.057, 0.1919, 0.2419], ["O", "18f", 0.0071, 0.2629, 0.1913], ["O", "18f", 0.0323, 0.8714, 0.1511], ["O", "18f", 0.0433, 0.1563, 0.388]], "relaxed_in": "r²SCAN", "starting_structure": "a calculated one from the Materials Cloud three-dimensional crystals database, as copied in the data set Massive Atomic Diversity"}, "values": {"band_gap_eV": 7.65, "gap_type": "indirect, but nearly direct", "valence_top_at": "zone-boundary point k = (0.5, 0, 0.5)", "conduction_bottom_at": "Γ", "least_direct_gap_eV": 7.73, "least_direct_gap_at": "Γ", "numerical_error_eV": 0.08, "quasiparticle_weight_at_valence_top": 0.8, "quasiparticle_weight_at_conduction_bottom": 0.86, "gap_between_the_same_states_in_r²SCAN_eV": 5.42, "gap_between_the_same_states_with_bare_exchange_eV": 15.2, "band_gap_with_spin_orbit_eV": 7.65, "least_direct_gap_with_spin_orbit_eV": 7.73}, "ground_state": {"method": "r²SCAN", "program": "dft", "energy_above_hull_meV_per_atom": 0, "band_gap_eV": 5.42, "magnetic_order": "none"}, "notes_on_the_results": {"notes": ["Those differ slightly, which adds to the error of any difference between the runs, and can by itself fail a check.", "On 16 k-points, with the screening and the empty bands cut off at 100 eV, G₀W₀'s gap is an unconverged 7.15 eV. Extrapolating the mesh, from 8 and 16 points, changes that by −0.01 eV. Extrapolating the basis, by runs with harder PAW files and cutoffs of up to 260 eV on a coarser mesh, and by a remainder that is fitted to higher cutoffs in small cells, changes it by +0.51 eV. The numerical error is about ±0.08 eV, mostly from the basis.", "Leaving out phonons usually makes so wide a gap wider than the real one, but G₀W₀ itself can fall short here, and the two errors then partly cancel: against measured gaps with the phonons' narrowing removed, G₀W₀ from r²SCAN was 0.3 eV too narrow in MgO and 0.9 in LiF.", "Spin–orbit coupling changes r²SCAN's gap by under 0.02 eV."]}, "run_times": {"this_property": ["G₀W₀@r²SCAN quasiparticle energies with their ground state, 2 runs (32 atoms, 995 bands, 100 eV screening cutoff): 19 s (2×2×2 k-mesh) and 29 s (16 k-points) on 16 vCPUs (AMD EPYC).", "G₀W₀@r²SCAN quasiparticle energies with their ground state (32 atoms, 1 k-point, 995 bands, 100 eV screening cutoff): 15 s on 4 vCPUs (AMD EPYC).", "G₀W₀@r²SCAN quasiparticle energies with their ground state, 3 runs (32 atoms, 1 k-point): from 53 s (1,066 bands, 105 eV screening cutoff) to 8.4 min (3,839 bands, 260 eV screening cutoff) on 16 vCPUs (AMD EPYC), summing to 11 min.", "r²SCAN single point with band energies (32 atoms, 3×3×3 k-mesh, bands at 2 k-points): 7 s on 4 vCPUs (AMD EPYC 9R45).", "r²SCAN+SOC single point with band energies (32 atoms, 3×3×3 k-mesh, with a search for the band edges over many further k-points): 4 s on one H100 GPU.", "Together these used 3.1 vCPU-hours and 4 s of an H100."]}}